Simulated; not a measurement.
{"formula": "TlAg2RhF6", "space_group": "R-3", "property": "band gap", "method": {"name": "HSE06, without phonons or spin–orbit coupling, but for the values that name the coupling", "program": "dft", "known_error": "In our tests on 13 compounds of Ru, Rh or Os without moments, to which it gave under 2.3 eV, HSE06's gap was always wider than the measured one, by 0.35 eV on average."}, "notes": ["If this gap lies between the filled and the empty d levels of Rh, excitations within that shell can absorb light far below it.", "The change that spin–orbit coupling makes to the gap is from HSE06 made self-consistent with it.", "In our tests on five halides of Tl or Pb, HSE06's gap with the coupling was 0.4 to 1.0 eV narrower than the measured one.", "Coordinates of k are in the reciprocal axes of the conventional cell."], "values": {"band_gap_eV": 3.47, "gap_type": "indirect", "valence_top_at": "zone-boundary point k = (0, 0.5, 1)", "conduction_bottom_at": "zone-boundary point k = (0.5, 0, 0.5)", "least_direct_gap_eV": 3.87, "least_direct_gap_at": "zone-boundary point k = (0.5, 0, 0.5)", "band_gap_with_spin_orbit_eV": 3.42, "least_direct_gap_with_spin_orbit_eV": 3.78}, "structure": {"cell": {"a": 6.314, "c": 13.582}, "sites": [["Tl", "3a", 0, 0, 0], ["Ag", "6c", 0, 0, 0.255], ["Rh", "3b", 0, 0, 0.5], ["F", "18f", 0.0089, 0.2648, 0.4185]], "relaxed_in": "r²SCAN", "starting_structure": "a calculated one from the Alexandria database"}, "ground_state": {"method": "r²SCAN", "program": "dft", "energy_above_hull_meV_per_atom": 30, "band_gap_eV": 1.93, "band_gap_with_spin_orbit_eV": 1.87, "magnetic_order": "none"}, "run_times": {"this_property": ["HSE06 single point (10 atoms, 4×4×4 k-mesh): 18 s on 16 vCPUs (Intel Xeon).", "HSE06 single point with band energies (10 atoms, 3×3×3 k-mesh, bands at 2 k-points): 14 s on 16 vCPUs (Intel Xeon).", "HSE06+SOC single point with band energies (10 atoms, 3×3×3 k-mesh, bands at 2 k-points): 43 s on 16 vCPUs (AMD EPYC).", "Together these used 20 vCPU-minutes."]}}